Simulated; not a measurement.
{"formula": "CaNbF6", "space_group": "C2", "property": "band gap", "method": {"name": "HSE06, without phonons or spin–orbit coupling", "program": "dft", "known_error": "In our one test on a magnet of a 4d or 5d metal HSE06's gap was about 2 eV wider than the measured one, and in 44 magnetic insulators of 3d metals it missed by 0.7 eV on average."}, "notes": ["The least direct gap is taken within one spin.", "HSE06's band edges were sought on its k-mesh, at points where the ground state's bands lie at or near their edges, and where its own levels pointed to a narrower gap. So a place that symmetry doesn't fix is usually taken from those bands, and is only rough.", "An atomic sphere holds only a third to three quarters of a 4d or 5d ion's spin.", "Coordinates of k are in the reciprocal axes of the conventional cell.", "The remaining notes are on the crystal's structure and ground state.", "r²SCAN can choose the wrong magnetic order, or give one to a crystal that really has none."], "caution": "The crystal's structure or ground state is in some doubt; see the notes after the results.", "structure": {"cell": {"a": 5.066, "b": 9.508, "c": 5.163, "beta": 90.76}, "sites": [["Ca", "2a", 0, 0, 0], ["Nb", "2b", 0, 0.3267, 0.5], ["F", "4c", 0.1264, 0.175, 0.7331], ["F", "4c", 0.1495, 0.477, 0.7285], ["F", "4c", 0.195, 0.8426, 0.734]], "relaxed_in": "r²SCAN", "starting_structure": "a calculated one from the Alexandria database"}, "values": {"band_gap_eV": 2.34, "gap_type": "indirect", "valence_top_at": "Γ", "conduction_bottom_at": "near k = (0.43, 0, 0)", "least_direct_gap_eV": 2.38, "least_direct_gap_at": "Γ", "sizes_of_the_largest_moments_within_atomic_spheres_μB": {"Nb": 0.5}}, "ground_state": {"method": "r²SCAN", "program": "dft", "energy_above_hull_meV_per_atom": 35, "band_gap_eV": 0.8, "magnetic_order": "ferromagnetic", "kind_of_order_is_decided_in_this_method": false}, "notes_on_the_results": {"notes": ["Both edges belong to the majority spin.", "The remaining notes are on the crystal's structure and ground state.", "The crystal's relaxation began in space group P312 with 8 atoms in the primitive cell, and didn't keep that symmetry.", "Another structure of this formula, one built by analogy with a form of CaVF₆, in space group R-3, lies 6 meV per atom below the crystal.", "The magnetic order is undecided, since the lowest states are too close to rank with confidence.", "The gap depends on the order: in r²SCAN and on the same k-points, another state, with opposed spins and no net moment, has a gap that is 0.08 eV wider."]}, "run_times": {"this_property": ["HSE06 single point with band energies (8 atoms, 4×4×4 k-mesh, bands at 2 k-points, spin-polarised): 32 s on 16 vCPUs (AMD EPYC)."]}}